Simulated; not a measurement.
{"formula": "CaAgScTe3", "space_group": "Cmcm", "property": "Bader charges", "method": {"name": "r²SCAN+rVV10, with Bader's analysis of the density", "program": "our DFT code", "known_error": "In our tests on over 100 crystals, our DFT code's and VASP's mean charges of an element differed by 0.01 e in the median, and by about 0.3 e at most, in perchlorates, where our DFT code's match a calculation with all the electrons."}, "notes": ["Sites are numbered by element in the order of the structure's list, and are given only where an element's atoms differ by 0.05 e or more.", "A Bader charge is not an oxidation state: in a salt it's usually smaller, and in an alloy it also counts how the atoms share the space.", "Our own script averages the atoms' charges, and gives any maximum of the density on a bond between two like atoms of a non-metal or metalloid to those atoms.", "The values leave out spin–orbit coupling.", "The remaining notes are on the crystal's structure and ground state.", "r²SCAN+rVV10 puts Cu's and Ag's filled d levels too high, so such a compound's gap is typically 0.6 to 1.1 eV too narrow, and can close.", "With spin–orbit coupling a gap in r²SCAN+rVV10 is usually too narrow, so it needn't be nearer the real one than the gap without."], "values": {"mean_charges_e": {"Ag": -0.05, "Ca": 1.49, "Sc": 1.7, "Te": -1.05}, "charges_of_unlike_sites_e": {"Te1": -1.01, "Te2": -1.07}, "mean_basin_volumes_Å3": {"Ag": 21.1, "Ca": 15.2, "Sc": 12.2, "Te": 38.8}}, "structure": {"cell": {"a": 4.217, "b": 14.166, "c": 11.05}, "sites": [["Ag", "4c", 0, 0.4716, 0.25], ["Ca", "4c", 0, 0.7677, 0.25], ["Sc", "4a", 0, 0, 0], ["Te", "4c", 0, 0.0969, 0.25], ["Te", "8f", 0, 0.3582, 0.0509]], "relaxed_in": "r²SCAN+rVV10", "starting_structure": "a calculated one from the Open Quantum Materials Database"}, "ground_state": {"method": "r²SCAN+rVV10", "program": "our DFT code", "energy_above_hull_meV_per_atom": 61, "magnetic_order": "none"}, "run_times": {"this_property": ["Our DFT code, r²SCAN+rVV10 single point with Bader charges (12 atoms, 108 k-points): 33 s on 4 vCPUs (AMD EPYC)."]}}